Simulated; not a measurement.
{"material": "amorphous Ge₄₉Sb₁₅S₃₆", "nominal_atomic_percent": {"Ge": 49.0, "S": 36.0, "Sb": 15.0}, "how_its_cells_were_made": "A learned potential (a NEP) cooled 6 melts of about 100 atoms (starting temperature 1200 K) at 0.7 K/ps, under 0.3 GPa, and another, PET-MAD, annealed them. VASP, in r²SCAN+rVV10 without spin, then relaxed each glass's atoms and volume at 0 K. The melts were cooled under a load, which was chosen to bring six trial glasses near their measured densities. So fast a quench leaves more disorder than a real glass has, and the composition may really crystallise or unmix.", "cell": "Number 1 of 6. One cell's values scatter about the glass's.", "atoms_in_the_cell": {"Ge": 48, "S": 35, "Sb": 14}, "structure": {"method": "A learned potential's quench, last relaxed in r²SCAN+rVV10 by our DFT code.", "cubic_cell_side_angstrom": 13.337, "positions_angstrom": {"Ge": [[8.73, 8.57, 10.71], [6.09, 7.57, 4.47], [10.38, 2.72, 11.77], [8.72, 4.45, 4.15], [9.01, 9.65, 0.56], [0.39, 0.31, 9.51], [9.05, 2.11, 9.8], [7.8, 12.32, 12.36], [5.37, 3.87, 8.86], [13.06, 1.65, 0.98], [2.95, 11.1, 12.04], [6.24, 13.08, 10.38], [9.4, 3.34, 7.75], [6.62, 2.19, 10.3], [11.6, 4.98, 2.45], [1.15, 12.97, 1.61], [12.87, 10.51, 5.62], [3.05, 3.12, 8.24], [11.56, 0.75, 12.63], [3.02, 2.09, 4.08], [5.03, 8.17, 9.45], [3.07, 9.57, 10.02], [3.92, 9.85, 0.73], [3.47, 7.41, 6.94], [8.92, 9.45, 5.39], [3.7, 5.21, 12.21], [3.73, 0.93, 0.9], [5.28, 5.8, 10.3], [6.27, 11.52, 3.14], [12.8, 8.34, 4.55], [12.42, 11.59, 2.34], [12.91, 0.1, 7.25], [3.85, 13.2, 11.03], [10.39, 13.27, 7.14], [13.02, 3.53, 8.3], [13.24, 9.39, 9.22], [10.96, 7.75, 7.61], [8.57, 11.86, 6.13], [5.59, 4.82, 2.62], [7.49, 7.25, 12.51], [10.43, 8.02, 3.76], [2.7, 3.84, 5.88], [1.07, 7.1, 6.02], [6.59, 2.81, 12.72], [13.3, 9.23, 2.33], [3.59, 7.71, 12.72], [9.61, 13.32, 0.46], [2.88, 7.68, 3.66]], "S": [[1.28, 0.58, 3.99], [8.76, 3.32, 0.1], [7.91, 12.85, 4.2], [7.82, 8.08, 6.91], [12.74, 2.24, 10.1], [10.71, 5.78, 4.51], [11.16, 4.78, 8.02], [7.37, 9.45, 3.61], [6.99, 10.95, 0.68], [7.81, 5.81, 2.65], [1.52, 4.65, 9.02], [4.87, 7.14, 2.38], [5.62, 8.69, 11.73], [7.5, 5.72, 10.7], [9.72, 13.32, 9.35], [2.12, 7.7, 10.88], [10.72, 7.88, 9.97], [1.92, 10.19, 8.16], [4.26, 5.48, 5.7], [13.25, 7.25, 8.1], [3.35, 1.79, 12.09], [10.17, 11.47, 1.65], [13.31, 2.2, 6.52], [5.69, 4.76, 0.16], [11.67, 10.3, 7.58], [3.07, 2.92, 2.01], [4.99, 1.05, 4.3], [0.76, 11.33, 12.69], [4.2, 8.93, 5.27], [9.36, 10.65, 11.71], [2.22, 9.71, 2.45], [0.76, 4.93, 5.41], [9.75, 1.84, 6.14], [11.54, 11.9, 4.43], [6.15, 1.07, 0.7]], "Sb": [[6.31, 12.31, 7.66], [13.03, 7.72, 0.17], [1.62, 12.22, 5.95], [0.69, 3.83, 13.04], [7.17, 9.54, 8.75], [11.57, 2.37, 3.09], [10.45, 6.42, 0.49], [0.81, 5.66, 1.88], [2.92, 0.42, 8.57], [7.05, 4.27, 6.71], [5.65, 1.69, 6.59], [8.84, 1.82, 2.23], [12.33, 12.02, 11.06], [11.75, 4.99, 11.68]]}}, "density": {"method": "The volume that VASP's r²SCAN+rVV10 gave after the learned potential's quench.", "known_error": "It was about 4% under the measured density in 32 chalcogenide glasses and films.", "g_per_cm3": 4.42}, "thermal_conductivity": {"method": "Calculated by the harmonic theory of Allen and Feldman, in r²SCAN+rVV10 without spin, by our plane-wave PAW DFT code. That relaxed the cell's atoms again at its volume, to 0.003 eV/Å, and found its force constants by perturbation theory, at 300 eV and Γ. They were interpolated to 4×4×4 wavevectors, with the long-ranged forces of the Born charges. A mode's diffusivity sums its couplings to the others by the heat flux, and we gave that sum's delta function a Gaussian's standard deviation of 0.53 meV, which is four spacings of the lower half of the modes. The modes have Bose–Einstein statistics, and the structure is frozen at every temperature. Anharmonicity, the long free paths of sound waves, any electrons' heat and a film's interfaces are left out.", "known_error": "It usually reads low, and it failed its check on changes. For about 35 chalcogenide glasses and films at room temperature, it gave a median of about 0.75 of the measured value, and 0.6 to 1.15 for eight in ten. Most bulk selenides read about 0.7, as did Ge₂Sb₂Te₅, the best-measured film, while one laboratory's films and two Te-rich glasses mostly read high. It followed the changes among bulk Ge–Ga–Se glasses, but among like tellurides it did worse than assuming none. Other temperatures are unchecked, and many such glasses soften or crystallise below 600 K.", "at_300_k_w_per_m_k": 0.23, "along_x_y_and_z_at_300_k_w_per_m_k": [0.239, 0.22, 0.23], "by_temperature_w_per_m_k": {"100 K": 0.193, "150 K": 0.213, "200 K": 0.222, "250 K": 0.227, "300 K": 0.23, "400 K": 0.232, "500 K": 0.234, "600 K": 0.235}}, "dielectric_response": {"method": "Perturbation theory in r²SCAN+rVV10 by our DFT code, on one shifted k-point, with the ions' part from the harmonic modes at Γ. One soft mode can dominate that part in a cell.", "known_error": "These weren't checked against measurements, and defect levels in a quenched cell's gap can inflate them. In 99 chalcogenide cells the electronic constant was a median 6% above that of a method in VASP, and the static one 9%. In this cell, the program warned that the k-points may be too few for this response.", "electronic_dielectric_constant": 14.9, "static_dielectric_constant": 23.4, "mean_born_charges_e": {"Ge": 1.64, "S": -2.45, "Sb": 0.5}}, "run_times": ["r²SCAN+rVV10 relaxation, perturbation theory with a field and Allen–Feldman sums in our DFT code (97 atoms): 585 s on 16 vCPUs (AMD EPYC)."]}